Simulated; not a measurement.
{"formula": "Tl2MgGeSe4", "space_group": "I-42m", "property": "refractive index and optical absorption", "method": {"name": "r²SCAN+rVV10 by independent particles, moved to HSE06's gap, without excitons, local fields, phonons or spin–orbit coupling", "program": "dft", "known_error": "In our tests on 54 crystals with direct gaps over 1.2 eV, it missed the refractive index measured below the gap by 3% on average, while Abbe numbers were about a quarter too high, and absorption near the edge was often only half the measured."}, "notes": ["If p, d or f levels of Tl form a band edge, spin–orbit coupling mixes them, which can brighten a weak or forbidden transition, though not one that parity forbids, and can shrink the spread between polarisations.", "The onsets share the error of HSE06's gap. In our tests on 56 compounds of Tl, Pb or Bi, HSE06 without spin–orbit coupling missed the measured gap by 0.5 eV on average, and was usually too wide.", "Coordinates of k are in the reciprocal axes of the conventional cell.", "The remaining notes are on the crystal's structure and ground state.", "Without spin–orbit coupling, a narrow gap in r²SCAN+rVV10 of a compound of Sb, Te, Hg or Tl can be too wide as well as too narrow.", "With spin–orbit coupling a gap in r²SCAN+rVV10 is usually too narrow, so it needn't be nearer the real one than the gap without."], "caution": "Some of these results are doubtful; see the notes after them.", "values": {"refractive_index_at_long_wavelengths": 2.85, "electronic_permittivity": 8.13, "refractive_index_at_589_nm": 3.33, "refractive_index_at_589_nm_by_polarisation": {"across c": 3.37, "along c": 3.25}, "birefringence_at_long_wavelengths": 0.05, "birefringence_at_589_nm": 0.118, "abbe_number": null, "onset_of_direct_absorption_at_1_per_μm_eV": 2.08, "onset_above_band_gap_eV": 1.05, "onset_of_direct_absorption_at_10_per_μm_eV": 2.6, "direct_absorption_at_589_nm_per_μm": 1.2, "efficiency_of_an_ideal_solar_cell_0.5_μm_thick_by_direct_absorption_percent": 10.4}, "structure": {"cell": {"a": 8.029, "c": 6.583}, "sites": [["Tl", "4c", 0, 0.5, 0], ["Mg", "2a", 0, 0, 0], ["Ge", "2b", 0, 0, 0.5], ["Se", "8i", 0.1642, 0.1642, 0.2754]], "relaxed_in": "r²SCAN+rVV10", "starting_structure": "a calculated one, made by putting other elements into a structure from the Materials Project or the Crystallography Open Database and relaxing it with the learned potential PET-OMat"}, "ground_state": {"method": "r²SCAN+rVV10", "program": "dft", "energy_above_hull_meV_per_atom": 0, "magnetic_order": "none"}, "notes_on_the_results": {"notes": ["Every transition is moved up by 0.19 eV, which makes the least direct gap 1.03 eV, as in HSE06. That is also its band gap.", "The transition across r²SCAN+rVV10's least direct gap, at the zone-boundary point k = (1, 0, 0), is forbidden or nearly so: its Kane energy 2|p|²/m is under 0.01 eV. The first transition at that point whose mean Kane energy is 1 eV or more lies 1.09 eV higher.", "Direct absorption that is under 1 per μm, but can still matter in a thick piece, begins at the least direct gap of 1.03 eV.", "Some polarisation reaches 1 per μm at 1.98 eV, and at 2.39 eV all of them do, a spread of 0.40 eV. By axis, it is first reached at 1.98 eV across c and 2.39 eV along c.", "Up to 8 eV, the mean ε₂, smoothed by 0.1 eV, has a peak of 12 at 4.9 eV.", "Light of 589 nm lies above the direct gap, so the index there is the real part of a complex one, which we haven't tested and which can change fast with the wavelength. The mean index rises by 0.4187 from 656 to 486 nm, for an Abbe number of 5.6, which doesn't count, since the crystal absorbs at or near those wavelengths.", "Sunlight (AM1.5G) offers 46.6 mA/cm² above the band gap of 1.03 eV, of which a film 500 nm thick on a mirror, with no reflection at its front, absorbs 16.0. With only the radiative loss of a perfect absorber with that gap, a film's efficiency would be 10.4%.", "Spin–orbit coupling, which is left out, narrows the least direct gap by 0.21 eV, and may move the onsets by as much. The absorption at 589 nm could then be much stronger."]}, "run_times": {"this_property": ["HSE06 single point with band energies (8 atoms, 4×4×4 k-mesh, bands at 1 k-point): 13 s on 16 vCPUs (AMD EPYC).", "r²SCAN+rVV10 single point with independent-particle optics (8 atoms, 144 k-points, 72-point k-mesh for the optics, 96 bands, k·p interpolation between the k-points): 41 s on 4 vCPUs (AMD EPYC).", "r²SCAN+rVV10 single point with independent-particle optics (8 atoms, 144 k-points, 1 k-point for the optics, 13 empty bands): 30 s on 4 vCPUs (AMD EPYC).", "Together these used 8.2 vCPU-minutes."]}}